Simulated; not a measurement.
{"formula": "CsAuSe", "space_group": "Cmcm", "property": "large polarons", "method": {"name": "r²SCAN+rVV10, by Fröhlich's model and Feynman's solution of it, from the band masses, the Born charges and the vibrations at Γ, with the response to a field in r²SCAN", "program": "dft", "known_error": "In our tests on six simple semiconductors and halides, the electrons' coupling lay within 20% of the value that follows from measurements in five (listed by Devreese, arXiv:cond-mat/0004497) and was half of it in CuCl (whose measured phonon we took from memory), and holes, edges of d or f bands and compounds of Pb, Bi or Po weren't tested."}, "notes": ["Spin–orbit coupling is left out. Where an edge is made of the levels of Au or Se, other than s levels, it can change that carrier's mass severalfold, and the other values change with the mass.", "Masses are in electron masses, at the polar phonons' energy from each band edge, and α is the Fröhlich coupling. The model leaves out short-range forces, which can trap a carrier whatever its α.", "Here k is in the reciprocal vectors of the cell that is given.", "The remaining notes are on the crystal's structure and ground state.", "The gap in r²SCAN+rVV10 is typically 20 to 30% too narrow, by our tests.", "With spin–orbit coupling a gap in r²SCAN+rVV10 is usually too narrow, so it needn't be nearer the real one than the gap without."], "caution": "Some of these results are doubtful; see the notes after them.", "structure": {"cell": {"a": 7.095, "b": 8.64, "c": 6.821}, "sites": [["Cs", "4c", 0, 0.3722, 0.25], ["Au", "4a", 0, 0, 0], ["Se", "4c", 0, 0.799, 0.25]], "relaxed_in": "r²SCAN+rVV10", "starting_structure": "a measured one from the Crystallography Open Database"}, "values": {"electron_frohlich_coupling": null, "electron_polaron_binding_meV": null, "electron_polaron_mass_m_e": null, "hole_frohlich_coupling": null, "hole_polaron_binding_meV": null, "hole_polaron_mass_m_e": null, "mean_longitudinal_polar_phonon_meV": null}, "ground_state": {"method": "r²SCAN+rVV10", "program": "dft", "energy_above_hull_meV_per_atom": 0, "magnetic_order": "none"}, "notes_on_the_results": {"notes": ["A polar vibration is so soft that the coupling depends on small errors in the forces. The lowest polar one lies at 47 cm⁻¹, and its kinetic energy is 60% Cs, 25% Au and 15% Se. Adding (2.5 meV)² to the square of each vibration's energy changes the coupling by more than our limit of 8%.", "ε∞ is 4.50 and ε₀ is 7.17, and 1/ε∞ − 1/ε₀, as a mean over directions, is 0.0835. The longitudinal polar modes that screen most lie between 7 and 29 meV. One mean stands for them only roughly. Of all this, only ε∞ counts as a value.", "Electrons, at a point near k = (0, 0.17, 0): the conductivity mass is 0.35, and α uses ⟨√m⟩² = 0.38. Summed over the polar modes, α is 1.91, and with a mean phonon of 11 meV the length √(ħ/2mω) is 30.4 Å. The polaron is bound by 21.2 meV, and its mass is 0.52. By direction and band, the masses run from about 0.25 to 1.0 or more, so one mass stands for them only roughly. None of these numbers for the electrons counts as a value, since they rest on that soft vibration.", "Holes, at the zone-boundary point k = (0, 1, 0): the conductivity mass is 0.82, and α uses ⟨√m⟩² = 0.92. Summed over the polar modes, α is 2.90, and with a mean phonon of 11 meV the length √(ħ/2mω) is 19.4 Å. The polaron is bound by 33.1 meV, and its mass is 1.7. With the band's anisotropy, the coupling is taken to add to the polaron's mass as α = 3.36 would in a round band. By direction and band, the masses run from about 0.51 to 2.9 or more, so one mass stands for them only roughly. None of these numbers for the holes counts as a value, since they rest on that soft vibration.", "The lowest vibration at Γ, at 14 cm⁻¹, is too near zero to tell whether the crystal would distort.", "The remaining notes are on the crystal's structure and ground state.", "Learned potentials relaxed some other structures of this formula and put them higher, and DFT didn't calculate them, so one may still be lower."]}, "run_times": {"this_property": ["r²SCAN+rVV10 finite-difference Γ-point phonons with their ground state (6 atoms, 72 k-points): 30 s on 16 vCPUs (AMD EPYC).", "r²SCAN DFPT permittivity and Born charges with their ground state (6 atoms, 72 k-points, further k-points of its own for the field's response): 19 s on 16 vCPUs (AMD EPYC).", "r²SCAN+rVV10 single point with band energies, 3 runs (6 atoms, 48 k-points): from 7 s (bands at 1 k-point) to 19 s (bands at 99 k-points) on 4 vCPUs (AMD EPYC), summing to 40 s.", "Together these used 16 vCPU-minutes."]}}